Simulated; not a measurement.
{"formula": "Mg3HgSe4", "space_group": "P-43m", "property": "point defect", "of": {"defect": "Al on Mg's site"}, "method": {"name": "DD-RSH-CAM supercell at one k-point, with the atoms held where r²SCAN+rVV10 left them after a search in PBEsol, and corrected for its size", "program": "VASP 6.6.1, with our DFT code for the band gap and the permittivities, and pydefect 0.10.1 for the correction", "known_error": "Seventeen donors' levels were 0.19 eV from measured ones on average, but the six deeper than 0.1 eV were 0.4 off and the worst 1.7."}, "notes": ["Charges from +1 to −1 were calculated, in a supercell of 48 atoms whose images lie 10.4 Å apart. There, at one mean-value k-point, away from Γ, VASP relaxed eight defect structures with PBEsol, and then, with r²SCAN+rVV10, the best at each charge that the defect held. A relaxation stops, often at its first step in the second functional, once it is predicted to gain under 4 meV more in the first or 8 meV in the second, and that gain is counted. One that runs out of steps may have up to 50 meV left. The size correction (after Kumagai and Oba) uses a static permittivity of 9.2.", "Only the nearest neighbours are listed, so longer bonds may be left out.", "A shallow level's depth isn't the hybrid's own, since the model takes its mass and permittivity from the study in r²SCAN.", "The remaining notes are on the crystal's structure and ground state.", "The gap in r²SCAN+rVV10 is typically 20 to 30% too narrow, by our tests.", "With spin–orbit coupling a gap in r²SCAN+rVV10 is usually too narrow, so it needn't be nearer the real one than the gap without."], "caution": "Some of these results are doubtful; see the notes after them.", "structure": {"cell": {"a": 5.979}, "sites": [["Mg", "3c", 0, 0.5, 0.5], ["Hg", "1a", 0, 0, 0], ["Se", "4e", 0.2575, 0.2575, 0.2575]], "relaxed_in": "r²SCAN+rVV10", "starting_structure": "a calculated one, made by putting other elements into a structure from the Materials Project or the Crystallography Open Database and relaxing it with the learned potential PET-OMat"}, "values": {"host_band_gap_eV": 3.04, "stable_charges": [1, 0], "transition_levels": [{"charges": "+1/0", "above_valence_band_eV": 3.01, "below_conduction_band_eV": 0.03, "kind": "shallow donor"}]}, "ground_state": {"method": "r²SCAN+rVV10", "program": "our DFT code", "energy_above_hull_meV_per_atom": 31, "magnetic_order": "none"}, "notes_on_the_results": {"notes": ["VASP then ran DD-RSH-CAM on three of the defect's structures and on the perfect cell, with the atoms held. Those are the states that were stable in r²SCAN or might become so, and the hybrid hasn't tested any other charge. The valence-band top is the perfect cell's highest level, moved by r²SCAN's step from its k-point to the true top, and the gap of 3.0 eV is DD-RSH-CAM's by our DFT code. These values leave out spin–orbit coupling, which narrows the ground state's gap by 0.12 eV. DD-RSH-CAM's share of exact exchange falls from 100% at short range to 19% at long range, which is the inverse of the crystal's electronic permittivity, and is half way between at 0.4 Å.", "As the Fermi level rises through the gap, the defect's charge goes from +1 to 0. (+1/0) is shallow: no deeper state of its electron was found, and a hydrogen-like model with a calculated band mass of 0.18 free-electron masses binds it by roughly 0.029 eV. No negative state was found to be stable in the gap (though the crossing (+1/−1) lies only 0.27 eV inside the conduction band).", "Counting from the valence-band top, the study from r²SCAN+rVV10's energies, in HSE06's gap of 2.3 eV, has (+1/0) shallow, about 0.029 eV from the conduction-band bottom by a hydrogen-like model.", "At a charge of +1, it has 4 Se at 2.42 Å, where Mg had 4 Se at 2.56 Å.", "At a charge of −1 the extra electrons spread widely from each of the search's usual starting structures that settled in PBEsol, whose conduction band lies too low. So two distorted starting structures were relaxed again at a k-point where that band lies 0.24 eV higher. The lowest structure that kept those electrons localised was relaxed in r²SCAN+rVV10 at the usual k-point, and kept them there too.", "Another form of this crystal is 1 meV per atom lower, so this one may be unstable to a distortion that this supercell can't hold."]}, "run_times": {"this_property": ["Our DFT code, r²SCAN DFPT permittivity and Born charges with their ground state (8 atoms, 5×5×5 k-mesh, further k-points of its own for the field's response): 42 s on 4 vCPUs (Intel Xeon 6975P-C).", "Our DFT code, RPA@r²SCAN dielectric matrix at one q-point with its ground state (8 atoms, 4 k-points, 892 empty bands, 150 eV screening cutoff): 13 s on 16 vCPUs (Intel Xeon).", "Our DFT code, DD-RSH-CAM single point (8 atoms, 54 k-points): 23 s on 16 vCPUs (Intel Xeon).", "Our DFT code, r²SCAN single point, 2 runs (8 atoms): 7 s (54 k-points) and 8 s (256 k-points) on 4 vCPUs.", "Our DFT code, r²SCAN single point with band energies, 2 runs (8 atoms, 54 k-points): 6 s (bands at 2 k-points) and 9 s (bands at 19 k-points) on 4 vCPUs.", "Our DFT code, HSE06 single point (8 atoms, 54 k-points): 16 s on 16 vCPUs (AMD EPYC).", "Our DFT code, r²SCAN single point with band energies (8 atoms, 5×5×5 k-mesh, bands at 4 k-points): 8 s on 4 vCPUs (Intel Xeon 6975P-C).", "Our DFT code, r²SCAN DFPT Γ-point phonons, permittivity and Born charges with their ground state (8 atoms, 5×5×5 k-mesh, further k-points of its own for the field's response): 93 s on 4 vCPUs (Intel Xeon 6975P-C).", "pydefect, finite-size charge corrections, 17 runs: 2 to 4 s each on 4 vCPUs (AMD EPYC), summing to 47 s.", "Its runs, timed or not, include those on the perfect crystal, and the semilocal search for the defect's structures."]}}